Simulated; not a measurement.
{"formula": "TlS", "space_group": "I4/mcm", "property": "infrared spectrum", "method": {"name": "r²SCAN+rVV10, from the harmonic vibrations at Γ and the Born charges, with the response to a field in r²SCAN", "program": "dft", "known_error": "In our tests of r²SCAN on 200 measured infrared and Raman lines of 41 crystals, half of the frequencies were within 1.6% and nine in ten within 7%, soft ones worst, but no intensity was compared with a measurement."}, "notes": ["Only a few kinds of bond are examined in naming a mode's motion, so it may also stretch others.", "The lines are at their harmonic, transverse frequencies. Stability away from Γ wasn't calculated. Intensities are areas, averaged over directions and for a mole of the formula as it's written. A relative one has the largest as 100, and is null where symmetry forbids the line. Brackets give the direction of the field that is absorbed. Only the main shares of the kinetic energy are given.", "The values leave out spin–orbit coupling.", "The remaining notes are on the crystal's structure and ground state.", "Without spin–orbit coupling, a narrow gap in r²SCAN+rVV10 of a compound of Sb, Te, Hg or Tl can be too wide as well as too narrow."], "caution": "Some of these results are doubtful; see the notes after them.", "values": {"infrared_active_lines": 5, "strongest_line_cm-1": 197, "its_intensity_km_per_mol": 353, "total_intensity_km_per_mol": 792, "highest_polar_longitudinal_frequency_cm-1": 274, "lines": [{"frequency_cm-1": 12, "symmetry": "A2u (∥ c)", "relative_intensity": 5, "raman_active": false, "kinetic_energy": "Tl 90%"}, {"frequency_cm-1": 20, "symmetry": "Eg", "relative_intensity": null, "raman_active": true, "kinetic_energy": "Tl 97%"}, {"frequency_cm-1": 47, "symmetry": "Eg", "relative_intensity": null, "raman_active": true, "kinetic_energy": "Tl 96%"}, {"frequency_cm-1": 51, "symmetry": "A2g", "relative_intensity": null, "raman_active": false, "kinetic_energy": "Tl 79%, S 21%"}, {"frequency_cm-1": 56, "symmetry": "Eu (⊥ c)", "relative_intensity": 6, "raman_active": false, "kinetic_energy": "Tl 93%"}, {"frequency_cm-1": 105, "symmetry": "A2g", "relative_intensity": null, "raman_active": false, "kinetic_energy": "S 79%, Tl 21%"}, {"frequency_cm-1": 115, "symmetry": "B2g", "relative_intensity": null, "raman_active": true, "kinetic_energy": "Tl 91%"}, {"frequency_cm-1": 123, "symmetry": "Eu (⊥ c)", "relative_intensity": 68, "raman_active": false, "kinetic_energy": "S 90%"}, {"frequency_cm-1": 139, "symmetry": "B1g", "relative_intensity": null, "raman_active": true, "kinetic_energy": "S 100%"}, {"frequency_cm-1": 197, "symmetry": "A2u (∥ c)", "relative_intensity": 100, "raman_active": false, "kinetic_energy": "S 77%, Tl 23%", "motion": "stretches Tl–S"}, {"frequency_cm-1": 218, "symmetry": "Eg", "relative_intensity": null, "raman_active": true, "kinetic_energy": "S 93%", "motion": "stretches Tl–S"}, {"frequency_cm-1": 233, "symmetry": "B1u", "relative_intensity": null, "raman_active": false, "kinetic_energy": "S 100%", "motion": "stretches Tl–S"}, {"frequency_cm-1": 244, "symmetry": "Eu (⊥ c)", "relative_intensity": 45, "raman_active": false, "kinetic_energy": "S 90%", "motion": "stretches Tl–S"}, {"frequency_cm-1": 272, "symmetry": "A1g", "relative_intensity": null, "raman_active": true, "kinetic_energy": "S 100%", "motion": "stretches Tl–S"}, {"frequency_cm-1": 304, "symmetry": "B2g", "relative_intensity": null, "raman_active": true, "kinetic_energy": "S 91%", "motion": "stretches Tl–S"}]}, "structure": {"cell": {"a": 7.761, "c": 6.855}, "sites": [["Tl", "4a", 0, 0, 0.25], ["Tl", "4b", 0, 0.5, 0.25], ["S", "8h", 0.1745, 0.6745, 0]], "relaxed_in": "r²SCAN+rVV10", "starting_structure": "a measured one from the Crystallography Open Database"}, "ground_state": {"method": "r²SCAN+rVV10", "program": "dft", "energy_above_hull_meV_per_atom": 0, "magnetic_order": "none"}, "notes_on_the_results": {"notes": ["By symmetry, the optical modes are A1g + B1g + 2B2g + 3Eg, seen in Raman spectra alone; 2A2u + 3Eu, seen in infrared spectra alone; and 2A2g + B1u, seen in neither.", "The Born charges, as means over directions and each element's atoms, are 2.70 for Tl and −2.70 for S. A line's dipole needn't follow from the mean Born charges, since their principal values run from 2.12 to 4.33 for Tl.", "The polar mode at 12 cm⁻¹ is so soft that a small error in the forces would move it far.", "The lowest vibration at Γ, at 12 cm⁻¹, is too near zero to tell whether the crystal would distort."]}, "run_times": {"this_property": ["r²SCAN+rVV10 finite-difference Γ-point phonons with their ground state, 2 runs (8 atoms): 71 s (5×5×5 k-mesh) and 1.7 min (8×8×8 k-mesh) on 16 vCPUs (Intel Xeon).", "r²SCAN DFPT permittivity and Born charges with their ground state (8 atoms, 5×5×5 k-mesh, further k-points of its own for the field's response): 29 s on 16 vCPUs (AMD EPYC).", "Together these used 54 vCPU-minutes."]}}